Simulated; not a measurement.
{"formula": "Sr4BiAsI2", "space_group": "P2/m", "property": "band gap", "method": {"name": "HSE06, without phonons or spin–orbit coupling, but for the values that name the coupling", "program": "dft", "known_error": "In our tests on 56 compounds of Tl, Pb or Bi, HSE06 without spin–orbit coupling missed the measured gap by 0.5 eV on average, and was usually too wide."}, "notes": ["The change that spin–orbit coupling makes to the gap is from HSE06 made self-consistent with it.", "In our tests on 16 gaps under 4 eV, HSE06 with the coupling was 0.2 eV narrower than measured on average, and it can be 1 eV narrower in an ionic crystal.", "The remaining notes are on the crystal's structure and ground state.", "The ground state's two gaps alone don't show whether spin–orbit coupling has inverted the bands."], "values": {"band_gap_eV": 1.51, "gap_type": "direct", "valence_top_at": "Γ", "conduction_bottom_at": "Γ", "least_direct_gap_eV": 1.51, "band_gap_with_spin_orbit_eV": 1.17, "least_direct_gap_with_spin_orbit_eV": 1.17}, "structure": {"cell": {"a": 8.22, "b": 4.73, "c": 8.26, "beta": 109.38}, "sites": [["Sr", "2m", 0.276, 0, 0.7951], ["Sr", "2n", 0.2499, 0.5, 0.2097], ["Bi", "1a", 0, 0, 0], ["As", "1e", 0.5, 0.5, 0], ["I", "1f", 0, 0.5, 0.5], ["I", "1g", 0.5, 0, 0.5]], "relaxed_in": "r²SCAN+rVV10", "starting_structure": "a calculated one from the Alexandria database"}, "ground_state": {"method": "r²SCAN+rVV10", "program": "dft", "energy_above_hull_meV_per_atom": 20, "band_gap_eV": 1.2, "band_gap_with_spin_orbit_eV": 0.89, "magnetic_order": "none"}, "run_times": {"this_property": ["HSE06 single point with band energies, 3 runs (8 atoms): from 24 s (54 k-points, bands at 6 k-points) to 29 s (18 k-points, bands at 7 k-points) on 16 vCPUs (Intel Xeon), summing to 81 s.", "HSE06+SOC single point (8 atoms, 30 k-points): 1.7 min on 16 vCPUs (Intel Xeon).", "Together these used 49 vCPU-minutes."]}}